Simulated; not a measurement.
{"formula": "OsSe2Cl12", "space_group": "Fdd2", "property": "altermagnetism and spin splitting", "method": {"name": "r²SCAN+rVV10", "program": "dft", "known_error": "Its classing of a given order agreed with a second analysis for all 137 antiferromagnets in our tests, and r²SCAN overstated the largest splitting by 40% in the one metal that we set against photoemission (Yang et al., arXiv:2405.12575)."}, "notes": ["These values belong to the calculated collinear order, which may well not be the real one, and another order would have others.", "In the calculated order, spins are opposed in all of the Os–Os pairs at 6.76 Å and in none at 8.46 Å. The real crystal's pattern can be another.", "The remaining notes are on the crystal's structure and ground state.", "Only estimates put some other structures of this formula higher, so one may still be lower. They rest on stored DFT results in the DFT code's r²SCAN+D3, shifted by a fit to the scale of the DFT code's r²SCAN+rVV10. Only the shift depends on structures that a learned potential relaxed.", "Without a U, the gap in r²SCAN+rVV10 of a compound with moments on an open d shell can be several times too narrow.", "The magnetic orders were compared without spin–orbit coupling, which is strong on Os, and can change which is lowest.", "r²SCAN+rVV10 can choose the wrong magnetic order, or give one to a crystal that really has none."], "caution": "Some of these results are doubtful; see the notes after them.", "values": {"is_altermagnet": true, "largest_spin_moment_within_a_sphere_μB": 1.15, "wave_type": "d", "mean_splitting_in_the_top_1_eV_of_filled_states_eV": 0.031, "mean_splitting_in_the_bottom_1_eV_of_empty_states_eV": 0.018, "largest_splitting_in_those_filled_states_eV": 0.104, "is_clearly_below_other_sorts_of_order": false, "best_other_order_less_best_altermagnet_meV_per_magnetic_atom": -0.1}, "structure": {"cell": {"a": 11.459, "b": 12.458, "c": 21.065}, "sites": [["Os", "8a", 0, 0, 0], ["Se", "16b", 0.0085, 0.2212, 0.5829], ["Cl", "16b", 0.1165, 0.165, 0.5038], ["Cl", "16b", 0.1177, 0.4257, 0.5791], ["Cl", "16b", 0.1174, 0.1542, 0.0001], ["Cl", "16b", 0.1177, 0.42, 0.4238], ["Cl", "16b", 0.1231, 0.1606, 0.6591], ["Cl", "16b", 0.1214, 0.4063, 0.0792]], "relaxed_in": "r²SCAN+rVV10", "starting_structure": "a calculated one from the Materials Project"}, "ground_state": {"method": "r²SCAN+rVV10", "program": "dft", "energy_above_hull_meV_per_atom": 0, "magnetic_order": "antiferromagnetic"}, "notes_on_the_results": {"notes": ["It is an altermagnet, of d-wave type. No translation or inversion takes one spin's atoms to the other's, but a glide reflection does. So the two spins' bands are split, with a sign that changes across two surfaces through Γ. Of the orders that were searched, the best that isn't an altermagnet lies within 1 meV per Os of it, which is too close to rank. That compares the best order of each sort on the structure and k-points of the search's rougher runs, and so leaves out what each gains by relaxing. An order that alternates from cell to cell is no altermagnet. For each of the 4 distinct ways to double the cell, the one that is most like this order was also run, with no atom moved from this order's own relaxed structure. The lowest of those, which alternates across the (111) planes, lies within 1 meV per Os of it, which is too close to rank. The energy that is given for the best other order counts the lowest of the doubled cells too.", "The splittings leave out spin–orbit coupling, and are between each band and the same band of the other spin at its k-point. A mean splitting is over a mesh of 251 k-points that is skewed to keep off the planes where symmetry allows no splitting. The largest splitting found in the top 1 eV of the filled states is 0.10 eV, between −0.56 and −0.46 eV from the valence top, at the zone-boundary point k = (0.5, 0.5, 0.5). Bands are paired in order of energy, which understates a splitting where they cross. Here k is in the reciprocal axes of the conventional cell. Spin–orbit coupling can quench or turn the moments of Os, so the real order is unsure."]}, "run_times": {"this_property": ["r²SCAN+rVV10 single point with band energies (30 atoms, 63 k-points, bands at 125 k-points, spin-polarised): 5.3 min on 16 vCPUs (Intel Xeon).", "r²SCAN+rVV10 single point, 5 runs (spin-polarised): from 85 s to 2.7 min (both of those: 60 atoms, 32 k-points) on 16 vCPUs (Intel Xeon), summing to 9.2 min.", "Together these used 3.9 vCPU-hours."]}}